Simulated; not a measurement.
{"series": "the reactions of one O vacancy (at O130, a vacancy of O) in a stack of amorphous SiO₂ on amorphous InGaZnO₄ (model 2), by the reagent", "what_changes": "the reagent", "about": "These values are gathered from the members' own records, and the series may have further members that aren't given here. A pair of members is compared in the methods that have both. The methods disagree on it if two put it in opposite orders, each by more than any stated margin, and it's otherwise too close to tell if one is within that margin. Signs are counted likewise. A percentage is null where the mean size is within the margin. Agreement between methods doesn't show that they're right.", "quantities": [{"quantity": "the barrier from the start, in eV", "methods_and_checks": [{"for": ["H that leaves"], "about": "Plane-wave PAW DFT, with waves that fade out about a cutoff of 510 eV and end at 561, the one k-point (¼, ¼, ¼) and 0.01 eV of Gaussian smearing. A learned potential proposed each route, and r²SCAN and HSE06 each relaxed its ends and its elastic band, unless a member's note says otherwise. The other hybrids are single points on HSE06's path, and the other functionals on r²SCAN's. Each member has its own lowest route, so the partner atoms can differ, as well as what the series changes. A route has a start and an end. Each is this route's own local minimum, with the reactants or the products side by side, and their lowest form can lie well under it. Against 10 measured activation energies of H₂'s reaction with dangling bonds and of the H's loss, with zero-point terms, HSE06 was 0.35 eV off on average (16% of their size). That missed our marks, but beat predicting no change between like cases. The others' mean misses were: HISS 0.36 eV (17%), r²SCAN 0.39 eV (18%). At the Si and Ge of a channel, its barriers counted from H₂ in the gas were on average 0.33 eV too low (21%), and its energies to free an H atom 0.48 eV too high (18%). Some of the measured barriers count from H₂ dissolved in the oxide, which could move that first error by 0.1 eV (6%) either way. Those are all in Si, SiGe, SiC or SiO₂, and no other material's, passivant's or step's energy was checked."}, {"for": ["HCl", "HF", "H₂", "H₂O", "H₂S", "NH₃", "an H atom"], "about": "Plane-wave PAW DFT, with waves that fade out about a cutoff of 510 eV and end at 561, the one k-point (¼, ¼, ¼) and 0.01 eV of Gaussian smearing. A learned potential proposed each route, and r²SCAN and HSE06 each relaxed its ends and its elastic band, unless a member's note says otherwise. The other hybrids are single points on HSE06's path, and the other functionals on r²SCAN's. Each member has its own lowest route, so the partner atoms can differ, as well as what the series changes. A route has a start and an end. Each is this route's own local minimum, with the reactants or the products side by side, and their lowest form can lie well under it. A site alone was relaxed once from the clean stack's structure, with no search for lower forms. Against 10 measured activation energies of H₂'s reaction with dangling bonds and of the H's loss, with zero-point terms, HSE06 was 0.35 eV off on average (16% of their size). That missed our marks, but beat predicting no change between like cases. The others' mean misses were: HISS 0.36 eV (17%), r²SCAN 0.39 eV (18%). At the Si and Ge of a channel, its barriers counted from H₂ in the gas were on average 0.33 eV too low (21%), and its energies to free an H atom 0.48 eV too high (18%). Some of the measured barriers count from H₂ dissolved in the oxide, which could move that first error by 0.1 eV (6%) either way. Those are all in Si, SiGe, SiC or SiO₂, and no other material's, passivant's or step's energy was checked."}], "members": [{"member": "H that leaves", "note": "The step is Si–H–Si → Si–Si + H on a nearby anion, in a cell of charge +1. In r²SCAN another route's end, with the products placed otherwise, lies 0.16 eV under this one's, so the barrier from there is that much higher.", "HSE06": 2.16, "HISS": 2.36, "r²SCAN": 2.18}, {"member": "HCl", "note": "The step is Si–Si + HCl → Si–Cl + H–Si. In HSE06 and r²SCAN an atom over 5 Å away moves by over 0.4 Å between the ends, so the energies may include a change in the stack itself.", "HSE06": 1.77, "HISS": 1.87, "r²SCAN": 1.66, "r²SCAN+rVV10": 1.67, "RPBE": 1.65}, {"member": "HF", "note": "The step is Si–Si + HF → Si–F + H–Si.", "HSE06": 2.1, "HISS": 2.25, "r²SCAN": 1.95, "r²SCAN+rVV10": 1.97, "RPBE": 1.87}, {"member": "H₂", "note": "The step is Si–Si + H₂ → Si–H + H–Si. In HSE06 and r²SCAN an atom over 5 Å away moves by over 0.4 Å between the ends, so the energies may include a change in the stack itself.", "HSE06": 2.18, "HISS": 2.39, "r²SCAN": 2.11, "r²SCAN+rVV10": 2.12, "RPBE": 1.93}, {"member": "H₂O", "note": "The step is Si–Si + H₂O → Si–OH + H–Si. In HSE06 and r²SCAN an atom over 5 Å away moves by over 0.4 Å between the ends, so the energies may include a change in the stack itself.", "HSE06": 2.47, "HISS": 2.71, "r²SCAN": 2.42, "r²SCAN+rVV10": 2.44, "RPBE": 2.19}, {"member": "H₂S", "note": "The step is Si–Si + H₂S → Si–SH + H–Si. In HSE06 and r²SCAN the program warned that an end may lie above its minimum, which would make the barrier from it too low. In r²SCAN the path passes a well of at least 0.21 eV, so it is more than one step, and only one of its tops was climbed. In r²SCAN the path dips at least 0.05 eV under its start on that side of the top, so the barrier from that dip is higher.", "HSE06": 2.17, "HISS": 2.42, "r²SCAN": 2.03, "r²SCAN+rVV10": 2.04, "RPBE": 1.82}, {"member": "NH₃", "note": "The step is Si–Si + NH₃ → Si–NH₂ + H–Si.", "HSE06": 2.56, "HISS": 2.81, "r²SCAN": 2.52, "r²SCAN+rVV10": 2.51, "RPBE": 2.21}, {"member": "an H atom", "note": "The step is Si–Si + a free H atom → Si• + H–Si, or a bridge of H. In HSE06 and r²SCAN the start reacted as it relaxed, so it was relaxed again with Si170–H246 held apart, at about a learned potential's distance. It is no minimum, and energies that count from it depend on that distance. In HSE06 and r²SCAN the program warned that the band's barrier is doubtful. In HSE06 and r²SCAN no point of the path is higher than its start, which stands for the top.", "HSE06": 0.0, "HISS": 0.0, "LC-ωPBE": 0.0, "r²SCAN": 0.0, "r²SCAN+rVV10": 0.0, "RPBE": 0.0}], "agreement": {"margin": 0.05, "all methods": {"on_each_member's_sign": {"agree": 7, "disagree": 0, "too_close_to_tell": 1}, "on_each_pair's_order": {"agree": 23, "disagree": 1, "too_close_to_tell": 4}}, "HISS against HSE06": {"on_each_member's_sign": {"agree": 7, "disagree": 0, "too_close_to_tell": 1}, "on_each_pair's_order": {"agree": 25, "disagree": 0, "too_close_to_tell": 3}, "mean_difference": 0.175, "mean_absolute_difference_as_percent_of_the_mean_size": 9.1, "mean_absolute_difference_in_changes_between_members_as_percent_of_their_mean_size": 12.8}, "r²SCAN against HSE06": {"on_each_member's_sign": {"agree": 7, "disagree": 0, "too_close_to_tell": 1}, "on_each_pair's_order": {"agree": 25, "disagree": 0, "too_close_to_tell": 3}, "mean_difference": -0.0675, "mean_absolute_difference_as_percent_of_the_mean_size": 3.8, "mean_absolute_difference_in_changes_between_members_as_percent_of_their_mean_size": 9.8}, "r²SCAN+rVV10 against HSE06": {"on_each_member's_sign": {"agree": 6, "disagree": 0, "too_close_to_tell": 1}, "on_each_pair's_order": {"agree": 20, "disagree": 0, "too_close_to_tell": 1}, "mean_difference": -0.0714, "mean_absolute_difference_as_percent_of_the_mean_size": 3.8, "mean_absolute_difference_in_changes_between_members_as_percent_of_their_mean_size": 7.0}, "RPBE against HSE06": {"on_each_member's_sign": {"agree": 6, "disagree": 0, "too_close_to_tell": 1}, "on_each_pair's_order": {"agree": 18, "disagree": 0, "too_close_to_tell": 3}, "mean_difference": -0.226, "mean_absolute_difference_as_percent_of_the_mean_size": 11.9, "mean_absolute_difference_in_changes_between_members_as_percent_of_their_mean_size": 17.0}}}, {"quantity": "the reverse barrier, in eV", "methods_and_checks": [{"for": ["H that leaves"], "about": "Plane-wave PAW DFT, with waves that fade out about a cutoff of 510 eV and end at 561, the one k-point (¼, ¼, ¼) and 0.01 eV of Gaussian smearing. A learned potential proposed each route, and r²SCAN and HSE06 each relaxed its ends and its elastic band, unless a member's note says otherwise. The other hybrids are single points on HSE06's path, and the other functionals on r²SCAN's. Each member has its own lowest route, so the partner atoms can differ, as well as what the series changes. A route has a start and an end. Each is this route's own local minimum, with the reactants or the products side by side, and their lowest form can lie well under it. Against 10 measured activation energies of H₂'s reaction with dangling bonds and of the H's loss, with zero-point terms, HSE06 was 0.35 eV off on average (16% of their size). That missed our marks, but beat predicting no change between like cases. The others' mean misses were: HISS 0.36 eV (17%), r²SCAN 0.39 eV (18%). At the Si and Ge of a channel, its barriers counted from H₂ in the gas were on average 0.33 eV too low (21%), and its energies to free an H atom 0.48 eV too high (18%). Some of the measured barriers count from H₂ dissolved in the oxide, which could move that first error by 0.1 eV (6%) either way. Those are all in Si, SiGe, SiC or SiO₂, and no other material's, passivant's or step's energy was checked."}, {"for": ["HCl", "HF", "H₂", "H₂O", "H₂S", "NH₃", "an H atom"], "about": "Plane-wave PAW DFT, with waves that fade out about a cutoff of 510 eV and end at 561, the one k-point (¼, ¼, ¼) and 0.01 eV of Gaussian smearing. A learned potential proposed each route, and r²SCAN and HSE06 each relaxed its ends and its elastic band, unless a member's note says otherwise. The other hybrids are single points on HSE06's path, and the other functionals on r²SCAN's. Each member has its own lowest route, so the partner atoms can differ, as well as what the series changes. A route has a start and an end. Each is this route's own local minimum, with the reactants or the products side by side, and their lowest form can lie well under it. A site alone was relaxed once from the clean stack's structure, with no search for lower forms. Against 10 measured activation energies of H₂'s reaction with dangling bonds and of the H's loss, with zero-point terms, HSE06 was 0.35 eV off on average (16% of their size). That missed our marks, but beat predicting no change between like cases. The others' mean misses were: HISS 0.36 eV (17%), r²SCAN 0.39 eV (18%). At the Si and Ge of a channel, its barriers counted from H₂ in the gas were on average 0.33 eV too low (21%), and its energies to free an H atom 0.48 eV too high (18%). Some of the measured barriers count from H₂ dissolved in the oxide, which could move that first error by 0.1 eV (6%) either way. Those are all in Si, SiGe, SiC or SiO₂, and no other material's, passivant's or step's energy was checked."}], "members": [{"member": "H that leaves", "note": "The step is Si–H–Si → Si–Si + H on a nearby anion, in a cell of charge +1. In r²SCAN another route's end, with the products placed otherwise, lies 0.16 eV under this one's, so the barrier from there is that much higher.", "HSE06": 1.78, "HISS": 1.88, "r²SCAN": 1.64}, {"member": "HCl", "note": "The step is Si–Si + HCl → Si–Cl + H–Si. In HSE06 and r²SCAN an atom over 5 Å away moves by over 0.4 Å between the ends, so the energies may include a change in the stack itself.", "HSE06": 1.5, "HISS": 1.58, "r²SCAN": 1.39, "r²SCAN+rVV10": 1.35, "RPBE": 1.53}, {"member": "HF", "note": "The step is Si–Si + HF → Si–F + H–Si.", "HSE06": 2.82, "HISS": 3.14, "r²SCAN": 2.85, "r²SCAN+rVV10": 2.87, "RPBE": 2.27}, {"member": "H₂", "note": "The step is Si–Si + H₂ → Si–H + H–Si. In HSE06 and r²SCAN an atom over 5 Å away moves by over 0.4 Å between the ends, so the energies may include a change in the stack itself.", "HSE06": 2.64, "HISS": 2.91, "r²SCAN": 2.57, "r²SCAN+rVV10": 2.55, "RPBE": 2.35}, {"member": "H₂O", "note": "The step is Si–Si + H₂O → Si–OH + H–Si. In HSE06 and r²SCAN an atom over 5 Å away moves by over 0.4 Å between the ends, so the energies may include a change in the stack itself.", "HSE06": 2.45, "HISS": 2.79, "r²SCAN": 2.47, "r²SCAN+rVV10": 2.46, "RPBE": 1.99}, {"member": "H₂S", "note": "The step is Si–Si + H₂S → Si–SH + H–Si. In HSE06 and r²SCAN the program warned that an end may lie above its minimum, which would make the barrier from it too low. In r²SCAN the path passes a well of at least 0.21 eV, so it is more than one step, and only one of its tops was climbed. In r²SCAN the path dips at least 0.05 eV under its start on that side of the top, so the barrier from that dip is higher.", "HSE06": 1.79, "HISS": 1.94, "r²SCAN": 1.68, "r²SCAN+rVV10": 1.64, "RPBE": 1.77}, {"member": "NH₃", "note": "The step is Si–Si + NH₃ → Si–NH₂ + H–Si.", "HSE06": 1.93, "HISS": 2.21, "r²SCAN": 1.98, "r²SCAN+rVV10": 1.96, "RPBE": 1.67}, {"member": "an H atom", "note": "The step is Si–Si + a free H atom → Si• + H–Si, or a bridge of H. In HSE06 and r²SCAN the start reacted as it relaxed, so it was relaxed again with Si170–H246 held apart, at about a learned potential's distance. It is no minimum, and energies that count from it depend on that distance. In HSE06 and r²SCAN the program warned that the band's barrier is doubtful. In HSE06 and r²SCAN no point of the path is higher than its start, which stands for the top.", "HSE06": 1.07, "HISS": 1.06, "LC-ωPBE": 1.05, "r²SCAN": 1.1, "r²SCAN+rVV10": 1.07, "RPBE": 1.19}], "agreement": {"margin": 0.05, "all methods": {"on_each_member's_sign": {"agree": 8, "disagree": 0}, "on_each_pair's_order": {"agree": 25, "disagree": 2, "too_close_to_tell": 1}}, "HISS against HSE06": {"on_each_member's_sign": {"agree": 8, "disagree": 0}, "on_each_pair's_order": {"agree": 27, "disagree": 0, "too_close_to_tell": 1}, "mean_difference": 0.191, "mean_absolute_difference_as_percent_of_the_mean_size": 9.7, "mean_absolute_difference_in_changes_between_members_as_percent_of_their_mean_size": 21.4}, "r²SCAN against HSE06": {"on_each_member's_sign": {"agree": 8, "disagree": 0}, "on_each_pair's_order": {"agree": 27, "disagree": 0, "too_close_to_tell": 1}, "mean_difference": -0.0375, "mean_absolute_difference_as_percent_of_the_mean_size": 3.5, "mean_absolute_difference_in_changes_between_members_as_percent_of_their_mean_size": 12.6}, "r²SCAN+rVV10 against HSE06": {"on_each_member's_sign": {"agree": 7, "disagree": 0}, "on_each_pair's_order": {"agree": 21, "disagree": 0}, "mean_difference": -0.0429, "mean_absolute_difference_as_percent_of_the_mean_size": 3.4, "mean_absolute_difference_in_changes_between_members_as_percent_of_their_mean_size": 12.9}, "RPBE against HSE06": {"on_each_member's_sign": {"agree": 7, "disagree": 0}, "on_each_pair's_order": {"agree": 19, "disagree": 2}, "mean_difference": -0.204, "mean_absolute_difference_as_percent_of_the_mean_size": 12.2, "mean_absolute_difference_in_changes_between_members_as_percent_of_their_mean_size": 39.8}}}, {"quantity": "the reaction energy, in eV", "methods_and_checks": [{"for": ["H that leaves"], "about": "Plane-wave PAW DFT, with waves that fade out about a cutoff of 510 eV and end at 561, the one k-point (¼, ¼, ¼) and 0.01 eV of Gaussian smearing. A learned potential proposed each route, and r²SCAN and HSE06 each relaxed its ends and its elastic band, unless a member's note says otherwise. The other hybrids are single points on HSE06's path, and the other functionals on r²SCAN's. Each member has its own lowest route, so the partner atoms can differ, as well as what the series changes. A route has a start and an end. Each is this route's own local minimum, with the reactants or the products side by side, and their lowest form can lie well under it. Against 10 measured activation energies of H₂'s reaction with dangling bonds and of the H's loss, with zero-point terms, HSE06 was 0.35 eV off on average (16% of their size). That missed our marks, but beat predicting no change between like cases. The others' mean misses were: HISS 0.36 eV (17%), r²SCAN 0.39 eV (18%). At the Si and Ge of a channel, its barriers counted from H₂ in the gas were on average 0.33 eV too low (21%), and its energies to free an H atom 0.48 eV too high (18%). Some of the measured barriers count from H₂ dissolved in the oxide, which could move that first error by 0.1 eV (6%) either way. Those are all in Si, SiGe, SiC or SiO₂, and no other material's, passivant's or step's energy was checked."}, {"for": ["HCl", "HF", "H₂", "H₂O", "H₂S", "NH₃", "an H atom"], "about": "Plane-wave PAW DFT, with waves that fade out about a cutoff of 510 eV and end at 561, the one k-point (¼, ¼, ¼) and 0.01 eV of Gaussian smearing. A learned potential proposed each route, and r²SCAN and HSE06 each relaxed its ends and its elastic band, unless a member's note says otherwise. The other hybrids are single points on HSE06's path, and the other functionals on r²SCAN's. Each member has its own lowest route, so the partner atoms can differ, as well as what the series changes. A route has a start and an end. Each is this route's own local minimum, with the reactants or the products side by side, and their lowest form can lie well under it. A site alone was relaxed once from the clean stack's structure, with no search for lower forms. Against 10 measured activation energies of H₂'s reaction with dangling bonds and of the H's loss, with zero-point terms, HSE06 was 0.35 eV off on average (16% of their size). That missed our marks, but beat predicting no change between like cases. The others' mean misses were: HISS 0.36 eV (17%), r²SCAN 0.39 eV (18%). At the Si and Ge of a channel, its barriers counted from H₂ in the gas were on average 0.33 eV too low (21%), and its energies to free an H atom 0.48 eV too high (18%). Some of the measured barriers count from H₂ dissolved in the oxide, which could move that first error by 0.1 eV (6%) either way. Those are all in Si, SiGe, SiC or SiO₂, and no other material's, passivant's or step's energy was checked."}], "members": [{"member": "H that leaves", "note": "The step is Si–H–Si → Si–Si + H on a nearby anion, in a cell of charge +1. In r²SCAN another route's end, with the products placed otherwise, lies 0.16 eV under this one's, so the barrier from there is that much higher.", "HSE06": 0.38, "HISS": 0.48, "r²SCAN": 0.55}, {"member": "HCl", "note": "The step is Si–Si + HCl → Si–Cl + H–Si. In HSE06 and r²SCAN an atom over 5 Å away moves by over 0.4 Å between the ends, so the energies may include a change in the stack itself.", "HSE06": 0.27, "HISS": 0.28, "r²SCAN": 0.27, "r²SCAN+rVV10": 0.32, "RPBE": 0.12}, {"member": "HF", "note": "The step is Si–Si + HF → Si–F + H–Si.", "HSE06": -0.73, "HISS": -0.89, "r²SCAN": -0.9, "r²SCAN+rVV10": -0.91, "RPBE": -0.4}, {"member": "H₂", "note": "The step is Si–Si + H₂ → Si–H + H–Si. In HSE06 and r²SCAN an atom over 5 Å away moves by over 0.4 Å between the ends, so the energies may include a change in the stack itself.", "HSE06": -0.46, "HISS": -0.52, "r²SCAN": -0.46, "r²SCAN+rVV10": -0.43, "RPBE": -0.42}, {"member": "H₂O", "note": "The step is Si–Si + H₂O → Si–OH + H–Si. In HSE06 and r²SCAN an atom over 5 Å away moves by over 0.4 Å between the ends, so the energies may include a change in the stack itself.", "HSE06": 0.02, "HISS": -0.08, "r²SCAN": -0.05, "r²SCAN+rVV10": -0.02, "RPBE": 0.19}, {"member": "H₂S", "note": "The step is Si–Si + H₂S → Si–SH + H–Si. In HSE06 and r²SCAN the program warned that an end may lie above its minimum, which would make the barrier from it too low. In r²SCAN the path passes a well of at least 0.21 eV, so it is more than one step, and only one of its tops was climbed. In r²SCAN the path dips at least 0.05 eV under its start on that side of the top, so the barrier from that dip is higher.", "HSE06": 0.37, "HISS": 0.48, "r²SCAN": 0.36, "r²SCAN+rVV10": 0.4, "RPBE": 0.06}, {"member": "NH₃", "note": "The step is Si–Si + NH₃ → Si–NH₂ + H–Si.", "HSE06": 0.63, "HISS": 0.6, "r²SCAN": 0.54, "r²SCAN+rVV10": 0.55, "RPBE": 0.54}, {"member": "an H atom", "note": "The step is Si–Si + a free H atom → Si• + H–Si, or a bridge of H. In HSE06 and r²SCAN the start reacted as it relaxed, so it was relaxed again with Si170–H246 held apart, at about a learned potential's distance. It is no minimum, and energies that count from it depend on that distance. In HSE06 and r²SCAN the program warned that the band's barrier is doubtful. In HSE06 and r²SCAN no point of the path is higher than its start, which stands for the top.", "HSE06": -1.07, "HISS": -1.06, "LC-ωPBE": -1.05, "r²SCAN": -1.1, "r²SCAN+rVV10": -1.07, "RPBE": -1.19}], "agreement": {"margin": 0.05, "all methods": {"on_each_member's_sign": {"agree": 7, "disagree": 1}, "on_each_pair's_order": {"agree": 22, "disagree": 3, "too_close_to_tell": 3}}, "HISS against HSE06": {"on_each_member's_sign": {"agree": 7, "disagree": 0, "too_close_to_tell": 1}, "on_each_pair's_order": {"agree": 27, "disagree": 0, "too_close_to_tell": 1}, "mean_difference": -0.015, "mean_absolute_difference_as_percent_of_the_mean_size": 14.8, "mean_absolute_difference_in_changes_between_members_as_percent_of_their_mean_size": 15.6}, "r²SCAN against HSE06": {"on_each_member's_sign": {"agree": 7, "disagree": 0, "too_close_to_tell": 1}, "on_each_pair's_order": {"agree": 26, "disagree": 0, "too_close_to_tell": 2}, "mean_difference": -0.025, "mean_absolute_difference_as_percent_of_the_mean_size": 13.7, "mean_absolute_difference_in_changes_between_members_as_percent_of_their_mean_size": 15.2}, "r²SCAN+rVV10 against HSE06": {"on_each_member's_sign": {"agree": 6, "disagree": 0, "too_close_to_tell": 1}, "on_each_pair's_order": {"agree": 21, "disagree": 0}, "mean_difference": -0.0271, "mean_absolute_difference_as_percent_of_the_mean_size": 11.5, "mean_absolute_difference_in_changes_between_members_as_percent_of_their_mean_size": 12.2}, "RPBE against HSE06": {"on_each_member's_sign": {"agree": 6, "disagree": 0, "too_close_to_tell": 1}, "on_each_pair's_order": {"agree": 17, "disagree": 3, "too_close_to_tell": 1}, "mean_difference": -0.0186, "mean_absolute_difference_as_percent_of_the_mean_size": 34.1, "mean_absolute_difference_in_changes_between_members_as_percent_of_their_mean_size": 33.9}}}, {"quantity": "the top's height over the separated reactants, with the site neutral, any molecule in the gas and any carrier at the band edge of amorphous InGaZnO₄, in eV", "methods_and_checks": ["Plane-wave PAW DFT, with waves that fade out about a cutoff of 510 eV and end at 561, the one k-point (¼, ¼, ¼) and 0.01 eV of Gaussian smearing. A learned potential proposed each route, and r²SCAN and HSE06 each relaxed its ends and its elastic band, unless a member's note says otherwise. The other hybrids are single points on HSE06's path, and the other functionals on r²SCAN's. Each member has its own lowest route, so the partner atoms can differ, as well as what the series changes. A route has a start and an end. Each is this route's own local minimum, with the reactants or the products side by side, and their lowest form can lie well under it. A site alone was relaxed once from the clean stack's structure, with no search for lower forms. Against 10 measured activation energies of H₂'s reaction with dangling bonds and of the H's loss, with zero-point terms, HSE06 was 0.35 eV off on average (16% of their size). That missed our marks, but beat predicting no change between like cases. The others' mean misses were: HISS 0.36 eV (17%), r²SCAN 0.39 eV (18%). At the Si and Ge of a channel, its barriers counted from H₂ in the gas were on average 0.33 eV too low (21%), and its energies to free an H atom 0.48 eV too high (18%). Some of the measured barriers count from H₂ dissolved in the oxide, which could move that first error by 0.1 eV (6%) either way. Those are all in Si, SiGe, SiC or SiO₂, and no other material's, passivant's or step's energy was checked."], "members": [{"member": "HCl", "note": "The step is Si–Si + HCl → Si–Cl + H–Si. In HSE06 and r²SCAN an atom over 5 Å away moves by over 0.4 Å between the ends, so the energies may include a change in the stack itself.", "HSE06": 1.89, "HISS": 1.92, "r²SCAN": 1.49, "r²SCAN+rVV10": 1.19, "RPBE": 2.25}, {"member": "HF", "note": "The step is Si–Si + HF → Si–F + H–Si.", "HSE06": 1.8, "HISS": 1.92, "r²SCAN": 1.48, "r²SCAN+rVV10": 1.34, "RPBE": 1.81}, {"member": "H₂", "note": "The step is Si–Si + H₂ → Si–H + H–Si. In HSE06 and r²SCAN an atom over 5 Å away moves by over 0.4 Å between the ends, so the energies may include a change in the stack itself.", "HSE06": 2.57, "HISS": 2.71, "r²SCAN": 2.41, "r²SCAN+rVV10": 2.31, "RPBE": 2.68}, {"member": "H₂O", "note": "The step is Si–Si + H₂O → Si–OH + H–Si. In HSE06 and r²SCAN an atom over 5 Å away moves by over 0.4 Å between the ends, so the energies may include a change in the stack itself.", "HSE06": 2.13, "HISS": 2.33, "r²SCAN": 1.85, "r²SCAN+rVV10": 1.66, "RPBE": 2.13}, {"member": "H₂S", "note": "The step is Si–Si + H₂S → Si–SH + H–Si. In HSE06 and r²SCAN the program warned that an end may lie above its minimum, which would make the barrier from it too low. In r²SCAN the path passes a well of at least 0.21 eV, so it is more than one step, and only one of its tops was climbed. In r²SCAN the path dips at least 0.05 eV under its start on that side of the top, so the barrier from that dip is higher.", "HSE06": 2.59, "HISS": 2.72, "r²SCAN": 2.16, "r²SCAN+rVV10": 1.82, "RPBE": 2.86}, {"member": "NH₃", "note": "The step is Si–Si + NH₃ → Si–NH₂ + H–Si.", "HSE06": 2.32, "HISS": 2.51, "r²SCAN": 2.02, "r²SCAN+rVV10": 1.76, "RPBE": 2.34}, {"member": "an H atom", "note": "The step is Si–Si + a free H atom → Si• + H–Si, or a bridge of H. In HSE06 and r²SCAN the start reacted as it relaxed, so it was relaxed again with Si170–H246 held apart, at about a learned potential's distance. It is no minimum, and energies that count from it depend on that distance. In HSE06 and r²SCAN the program warned that the band's barrier is doubtful. In HSE06 and r²SCAN no point of the path is higher than its start, which stands for the top.", "HSE06": 0.21, "HISS": 0.18, "LC-ωPBE": 0.2, "r²SCAN": 0.03, "r²SCAN+rVV10": -0.05, "RPBE": 0.38}], "agreement": {"margin": 0.05, "all methods": {"on_each_member's_sign": {"agree": 6, "disagree": 0, "too_close_to_tell": 1}, "on_each_pair's_order": {"agree": 18, "disagree": 3}}, "HISS against HSE06": {"on_each_member's_sign": {"agree": 7, "disagree": 0}, "on_each_pair's_order": {"agree": 19, "disagree": 0, "too_close_to_tell": 2}, "mean_difference": 0.111, "mean_absolute_difference_as_percent_of_the_mean_size": 6.2, "mean_absolute_difference_in_changes_between_members_as_percent_of_their_mean_size": 11.3}, "r²SCAN against HSE06": {"on_each_member's_sign": {"agree": 6, "disagree": 0, "too_close_to_tell": 1}, "on_each_pair's_order": {"agree": 19, "disagree": 0, "too_close_to_tell": 2}, "mean_difference": -0.296, "mean_absolute_difference_as_percent_of_the_mean_size": 15.3, "mean_absolute_difference_in_changes_between_members_as_percent_of_their_mean_size": 14.2}, "r²SCAN+rVV10 against HSE06": {"on_each_member's_sign": {"agree": 6, "disagree": 0, "too_close_to_tell": 1}, "on_each_pair's_order": {"agree": 19, "disagree": 1, "too_close_to_tell": 1}, "mean_difference": -0.497, "mean_absolute_difference_as_percent_of_the_mean_size": 25.8, "mean_absolute_difference_in_changes_between_members_as_percent_of_their_mean_size": 27.6}, "RPBE against HSE06": {"on_each_member's_sign": {"agree": 7, "disagree": 0}, "on_each_pair's_order": {"agree": 19, "disagree": 1, "too_close_to_tell": 1}, "mean_difference": 0.134, "mean_absolute_difference_as_percent_of_the_mean_size": 7.0, "mean_absolute_difference_in_changes_between_members_as_percent_of_their_mean_size": 19.2}}}]}